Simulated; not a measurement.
{"formula": "MgZn7O8", "space_group": "P3m1", "property": "point defect", "of": {"defect": "interstitial Zn"}, "method": {"name": "r²SCAN supercell at one k-point, searched from several starting structures in PBEsol, relaxed in VASP, given its energies by single points in our DFT code, corrected for its size, and set against HSE06's band edges", "program": "VASP 6.6.1 for the supercells' structures, with our DFT code for their energies, our DFT code for the band edges and the permittivity, and pydefect 0.10.1 for the correction", "known_error": "This sort of defect wasn't checked systematically, but donors' levels deeper than 0.1 eV were 0.4 eV from measured ones on average, and anion vacancies' 0.6 eV; formation energies were 0.5 eV off for Schottky and Frenkel pairs, nearly all in halides, and a like calculation of neutral oxygen vacancies was 0.8 eV off. All those tests but the oxygen vacancies' had VASP's energies for the supercells, and not our DFT code's. The cells weren't relaxed again in our DFT code, which would usually change the energies only slightly."}, "notes": ["Charges from +2 to 0 were calculated, in a supercell of 96 atoms whose images lie 10.4 Å apart. There, at one mean-value k-point, away from Γ, VASP relaxed six defect structures with PBEsol, and then, with r²SCAN, the best at each charge that the defect held. A relaxation stops, often at its first step in the second functional, once it is predicted to gain under 4 meV more in the first or 8 meV in the second, and that gain is counted. One that runs out of steps may have up to 50 meV left. The size correction (after Kumagai and Oba) uses a static permittivity of 8.2 to 9.1 by axis.", "Only its likeliest places were calculated, so a lower one may have been missed. Only the nearest neighbours are listed, so longer bonds may be left out. HSE06 often makes so wide a gap too narrow, by a few tenths of an eV or, in the widest, by over 2 eV, so levels may lie further from one edge or both than is given, and one just inside the true gap may be missed. The edges' error also passes into the formation energies of charged states, and of those with a shallow or localised carrier.", "The remaining notes are on the crystal's structure and ground state.", "The gap of an oxide of Zn, Cd, In or tetravalent Sn in r²SCAN is often half the real one."], "caution": "Some of these results are doubtful; see the notes after them.", "structure": {"cell": {"a": 6.478, "c": 5.199}, "sites": [["Mg", "1a", 0, 0, 0], ["Zn", "1b", "1/3", "2/3", 0.4987], ["Zn", "3d", 0.5007, 0.4993, 0.998], ["Zn", "3d", 0.8332, 0.1668, 0.5005], ["O", "1a", 0, 0, 0.3792], ["O", "1b", "1/3", "2/3", 0.8799], ["O", "3d", 0.5001, 0.4999, 0.3796], ["O", "3d", 0.8342, 0.1658, 0.8809]], "relaxed_in": "r²SCAN", "starting_structure": "a calculated one from the Materials Project"}, "values": {"host_band_gap_eV": 2.82, "stable_charges": [2, 1, 0], "further_charges_may_be_stable": true, "transition_levels": [{"charges": "+2/+1", "above_valence_band_eV": 2.64, "below_conduction_band_eV": 0.18, "kind": "shallow donor"}, {"charges": "+1/0", "above_valence_band_eV": 2.77, "below_conduction_band_eV": 0.04, "kind": "shallow donor"}], "formation_energy_with_fermi_level_at_valence_band_top_eV": {"+2": -2.08, "+1": 0.56, "0": 3.33}, "formation_energy_with_fermi_level_in_mid_gap_eV": 0.74, "growth_for_these_energies": {"favours_the_defect": "most", "chemical_potentials_from_elements_at_0_K_eV": {"Zn": 0.0}, "in_equilibrium_with": ["the phases into which the crystal would decompose, in its place", "elemental Zn"]}, "opposite_growth": {"chemical_potentials_from_elements_at_0_K_eV": {"Zn": -2.17}, "in_equilibrium_with": ["the phases into which the crystal would decompose, in its place", "O₂ gas at 1000 K and 1 bar", "solid MgO from the Materials Project"], "adds_to_formation_energy_eV": 2.17}}, "ground_state": {"method": "r²SCAN", "program": "our DFT code", "energy_above_hull_meV_per_atom": 12, "magnetic_order": "none"}, "notes_on_the_results": {"notes": ["Aligned by the mean electrostatic potential, HSE06's valence-band top lies 0.92 eV below r²SCAN's, and its conduction-band bottom 0.36 eV above r²SCAN's, whose gap is 1.54 eV with the supercell's settings. Unless it is said below, a deep level stays put while those edges move, so its depth changes by that edge's shift.", "The formation energies and levels are from single points in our DFT code with r²SCAN, at the same k-point, on the structures that VASP relaxed: the perfect cell's and the defect's at a charge of +2. The elements' energies are our DFT code's too, as the chemical potentials are. The structures, the spins, the orbitals that decide which states count and the band masses are VASP's. So are r²SCAN's own gap and band edges above.", "The level (+2/+1) is shallow: no deeper state of its electron was found by a search that began in PBEsol, and a hydrogen-like model with a calculated band mass of 0.23 free-electron masses binds it by roughly 0.18 eV. The level (+1/0) is shallow: no deeper state of its electron was found by a search that began in PBEsol, and a hydrogen-like model with a calculated band mass of 0.23 free-electron masses binds it by roughly 0.044 eV.", "At a charge of +2, it has 6 O at 2.02 to 2.35 Å and 3 Zn at 2.44 Å.", "These energies put the crystal 12 meV per atom above its competing phases of other formulas, which is within the functional's error, so it is taken as level with them, which narrows the chemical potentials' range or fixes them.", "No run was made at a negative charge, since the search stops where PBEsol shows no level of the defect's own for more electrons, so such a state isn't ruled out.", "O₂ is taken as no richer than at 1000 K and 1 bar, and all else is at 0 K. With the Fermi level less than 1.04 eV above the valence-band top its energy is below zero, so it would form until it had pushed the Fermi level back."]}, "run_times": {"this_property": ["Our DFT code, r²SCAN single point, 3 runs: from 10 s (16 atoms, 60 k-points) to 57 s (97 atoms, 1 k-point, charged cell) on 4 vCPUs (Intel Xeon), summing to 97 s.", "Our DFT code, HSE06 single point (16 atoms, 60 k-points): 25 s on 16 vCPUs (AMD EPYC).", "Our DFT code, r²SCAN single point with band energies (16 atoms, 150 k-points, bands at 4 k-points): 10 s on 4 vCPUs (AMD EPYC).", "Our DFT code, r²SCAN DFPT Γ-point phonons, permittivity and Born charges with their ground state (16 atoms, 150 k-points, further k-points of its own for the field's response): 1.8 min on 16 vCPUs (Intel Xeon).", "pydefect, finite-size charge corrections, 5 runs: 1 to 3 s each on 4 vCPUs, summing to 11 s.", "Its runs, timed or not, include those on the perfect crystal, and any on an element, but not those behind its hull of competing phases."]}}